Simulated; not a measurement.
{"formula": "LaPdPtSi", "space_group": "P4/nmm", "property": "electric field gradients and quadrupole couplings", "method": {"name": "r²SCAN", "program": "dft", "known_error": "These runs use's own PAW data, which differ from the ground state's."}, "notes": ["The gradients are for atoms at rest. Vzz is the tensor's principal value of largest size. A coupling is the size of eQVzz/h, for the isotope's tabulated quadrupole moment Q (Stone, IAEA, INDC(NDS)-0833, 2021).", "Spin–orbit coupling is left out, which can move the gradients at and beside Pt. In our tests it moved some heavy elements' by next to nothing, and Bi's in Bi₂Se₃ by over half.", "We haven't compared a gradient at Pt with measurement, so the known error doesn't cover it."], "caution": "Some of these results are doubtful; see the notes after them.", "structure": {"origin_choice": 2, "cell": {"a": 4.117, "c": 9.682}, "sites": [["La", "2c", 0.25, 0.25, 0.2886], ["Pd", "2a", 0.75, 0.25, 0], ["Pt", "2c", 0.25, 0.25, 0.6174], ["Si", "2c", 0.25, 0.25, 0.8651]], "relaxed_in": "r²SCAN", "starting_structure": "a calculated one from the Alexandria database"}, "values": {"sites": {"La": {"Vzz_1e21_V_per_m2": 1.48, "asymmetry": 0.0, "isotope": "139La", "quadrupole_coupling_size_MHz": 7.4, "highest_NQR_line_MHz": 1.58}, "Pd": {"Vzz_1e21_V_per_m2": null}, "Pt": {"Vzz_1e21_V_per_m2": -30.0, "asymmetry": 0.0, "Vzz_axis": "along c (towards a neighbouring Si)"}, "Si": {"Vzz_1e21_V_per_m2": 0.16, "asymmetry": 0.0}}}, "ground_state": {"method": "r²SCAN", "program": "dft", "energy_above_hull_meV_per_atom": 105, "magnetic_order": "none"}, "notes_on_the_results": {"notes": ["In 10²¹ V/m², Vzz comes out as +0.12 (asymmetry 0.00) at Pd. That isn't given as a value, since it changes much with the k-points.", "By Löwdin's projections in the DFT code, Pt's d orbitals hold 9.06 electrons, and dxy + dx²−y² − (dxz + dyz)/2 − dz² is +0.09, with z along the axis of Vzz. These counts move charge from anions to cations, so they compare only between sites with like neighbours, and to about 0.03 electron. A positive imbalance makes Vzz more positive, but uneven p orbitals, which aren't counted, often outweigh it.", "The gradient at Pt is what is left of large parts that cancel.", "At La and Si, a coarser mesh of k-points may change the gradient by up to a quarter, or by 0.04 × 10²¹ V/m² where it is small."]}, "run_times": {"this_property": ["r²SCAN single point with electric field gradients (8 atoms, 2,352 k-points): 50 s on 4 vCPUs (Intel Xeon).", "r²SCAN single point with electric field gradients on a coarser k-mesh as a check (8 atoms, 1,152 k-points): 54 s on 4 vCPUs (Intel Xeon).", "r²SCAN single point (8 atoms, 576 k-points): 25 s on 4 vCPUs (Intel Xeon).", "Together these used 8.6 vCPU-minutes."]}}